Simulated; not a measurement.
{"formula": "Y4Te2SeS", "space_group": "P2/m", "property": "Bader charges", "method": {"name": "r²SCAN+rVV10, with Bader's analysis of the density", "program": "our DFT code", "known_error": "In our tests on over 100 crystals, our DFT code's and VASP's mean charges of an element differed by 0.01 e in the median, and by about 0.3 e at most, in perchlorates, where our DFT code's match a calculation with all the electrons."}, "notes": ["Sites are numbered by element in the order of the structure's list, and are given only where an element's atoms differ by 0.05 e or more.", "A Bader charge is not an oxidation state: in a salt it's usually smaller, and in an alloy it also counts how the atoms share the space.", "Our own script averages the atoms' charges, and gives any maximum of the density on a bond between two like atoms of a non-metal or metalloid to those atoms.", "Electrons between the atoms, as in an electride, count as an atom's unless the density has a maximum there.", "The values leave out spin–orbit coupling."], "structure": {"cell": {"a": 7.186, "b": 4.114, "c": 7.307, "beta": 108.88}, "sites": [["Y", "2m", 0.2497, 0, 0.7102], ["Y", "2n", 0.2754, 0.5, 0.294], ["Te", "1a", 0, 0, 0], ["Te", "1e", 0.5, 0.5, 0], ["Se", "1f", 0, 0.5, 0.5], ["S", "1g", 0.5, 0, 0.5]], "relaxed_in": "r²SCAN+rVV10", "starting_structure": "a calculated one from the Alexandria database"}, "values": {"mean_charges_e": {"Y": 1.64, "Te": -1.46, "Se": -1.73, "S": -1.92}, "charges_of_unlike_sites_e": {"Te1": -1.43, "Te2": -1.48}, "mean_basin_volumes_Å3": {"Y": 16.5, "Te": 39.5, "Se": 31.2, "S": 28.1}}, "ground_state": {"method": "r²SCAN+rVV10", "program": "our DFT code", "energy_above_hull_meV_per_atom": 40, "magnetic_order": "none"}, "run_times": {"this_property": ["Our DFT code, r²SCAN+rVV10 single point with Bader charges (8 atoms, 420 k-points): 13 s on 16 vCPUs (AMD EPYC)."]}}